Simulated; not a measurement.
{"formula": "Zr2Ni9Zn", "space_group": "P4/mmm", "property": "magnetic moments under pressure", "method": {"name": "r²SCAN, from cells of slightly less and more volume with the shape and atoms relaxed, at 0 K", "program": "dft", "known_error": "In our tests of r²SCAN on three strongly magnetic metals, the net moment's fall with pressure was within 12% of the measured one in two of them, but three times too small in YFe₂, and in 29 crystals whose d ln m/d ln V was 1 or more, another meta-GGA found no magnetic order in half, and typically differed by a factor of two in the rest."}, "notes": ["The remaining notes are on the crystal's structure and ground state.", "r²SCAN can give a metal moments that are too large, or that the real one lacks, and can choose the wrong order."], "caution": "The crystal's structure or ground state is in some doubt; see the notes after the results.", "structure": {"cell": {"a": 3.683, "c": 10.807}, "sites": [["Zr", "2g", 0, 0, 0.3248], ["Ni", "1c", 0.5, 0.5, 0], ["Ni", "2e", 0, 0.5, 0.5], ["Ni", "2h", 0.5, 0.5, 0.328], ["Ni", "4i", 0, 0.5, 0.1535], ["Zn", "1a", 0, 0, 0]], "relaxed_in": "r²SCAN", "starting_structure": "a calculated one from the Alexandria database"}, "values": {"log_moment_slope_with_log_volume": 1.4, "hydrostatic_bulk_modulus_GPa": 188}, "ground_state": {"method": "r²SCAN", "program": "dft", "energy_above_hull_meV_per_atom": 37, "magnetic_order": "ferromagnetic", "kind_of_order_is_decided_in_this_method": false}, "notes_on_the_results": {"notes": ["With 2% less and more volume (steps of 0.02 in ln V), and the shape and atoms relaxed, in the same magnetic order, the pressure changes by +3.92 and −3.58 GPa, which is a bulk modulus of 188 GPa. Each 1% of volume changes a by 0.33% and c by 0.34%.", "The integral of the spin density's size, which is 0.17 μB per atom, changes by −2.76% when squeezed and by +2.84% when stretched, so d ln m/d ln V is 1.40. The net moment changes by −0.015 and +0.014 μB per formula unit.", "The remaining notes are on the crystal's structure and ground state.", "The magnetic order is undecided, since the lowest states are too close to rank with confidence."]}, "run_times": {"this_property": ["r²SCAN relaxation in a fixed cell, 7 runs (12 atoms, 588 k-points, spin-polarised): from 19 s (1 step) to 41 s (3 steps) on 16 vCPUs (Intel Xeon), summing to 3.5 min."]}}